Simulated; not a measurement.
{"formula": "CaScMg", "space_group": "P4/nmm", "property": "electric field gradients and quadrupole couplings", "method": {"name": "r²SCAN", "program": "dft", "known_error": "In our tests on 74 crystals, none a known magnet or with a U, 83 quadrupole couplings lay typically 10% from the measured ones, but small ones can be far off, and in four salts with nearly degenerate d orbitals Fe's Mössbauer splittings were mostly 1.6 to 3 times too large."}, "notes": ["The gradients are for atoms at rest. Vzz is the tensor's principal value of largest size. A coupling is the size of eQVzz/h, for the isotope's tabulated quadrupole moment Q (Stone, IAEA, INDC(NDS)-0833, 2021).", "The gradients are those of the magnetic state, whose order, uneven filling of the orbitals or slight distortion can give a site a gradient or an asymmetry that the structure's symmetry forbids. Where it makes a site's atoms differ, the largest is given. An NQR line leaves out the hyperfine field of that order, which would split it.", "The remaining notes are on the crystal's structure and ground state.", "r²SCAN can give a metal moments that are too large, or that the real one lacks, and can choose the wrong order."], "caution": "Some of these results are doubtful; see the notes after them.", "values": {"sites": {"Ca": {"Vzz_1e21_V_per_m2": -1.09, "asymmetry": 0.0, "isotope": "43Ca", "quadrupole_coupling_size_MHz": 1.07, "highest_NQR_line_MHz": 0.229}, "Sc": {"Vzz_1e21_V_per_m2": 1.76, "asymmetry": 0.0, "Vzz_axis": "along c (towards a neighbouring Mg)", "isotope": "45Sc", "quadrupole_coupling_size_MHz": 9.38, "highest_NQR_line_MHz": 2.01}, "Mg": {"Vzz_1e21_V_per_m2": -0.31, "asymmetry": 0.0, "isotope": "25Mg", "quadrupole_coupling_size_MHz": 1.49, "highest_NQR_line_MHz": 0.447}}}, "structure": {"origin_choice": 2, "cell": {"a": 3.744, "c": 12.581}, "sites": [["Ca", "2c", 0.25, 0.25, 0.1213], ["Sc", "2c", 0.25, 0.25, 0.428], ["Mg", "2c", 0.25, 0.25, 0.7037]], "relaxed_in": "r²SCAN", "starting_structure": "a calculated one from the Alexandria database"}, "ground_state": {"method": "r²SCAN", "program": "dft", "energy_above_hull_meV_per_atom": 49, "magnetic_order": "antiferromagnetic"}, "notes_on_the_results": {"notes": ["At Ca and Mg, a coarser mesh of k-points may change the gradient by up to a quarter, or by 0.04 × 10²¹ V/m² where it is small."]}, "run_times": {"this_property": ["r²SCAN single point with electric field gradients, 2 runs (12 atoms, spin-polarised): 27 s (242 k-points) and 35 s (576 k-points) on 16 vCPUs (AMD EPYC)."]}}